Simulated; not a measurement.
{"formula": "CaGa2Se4", "space_group": "Cccm", "property": "relaxed structure and formation energy", "method": {"name": "r²SCAN+rVV10", "program": "dft"}, "notes": ["A learned potential took the relaxation's first steps, and DFT finished it. No distortion of lower symmetry was looked for, except any that an order of spins or orbitals brings, so the crystal may be unstable against one.", "The hull is built from a list of measured and predicted phases of these elements, in the same method. Most of those were relaxed by a learned potential and then loosely by DFT, which in a few left the potential's cell as it was.", "A label such as Se1 counts that element's sites, in the structure's order.", "The formation energy is relative to fcc Ca, α-Ga and trigonal Se.", "The gap in r²SCAN+rVV10 is typically 20 to 30% too narrow, by our tests."], "structure": {"cell": {"a": 6.252, "b": 10.542, "c": 10.581}, "sites": [["Ca", "4a", 0, 0, 0.25], ["Ga", "8l", 0.0018, 0.2639, 0], ["Se", "8k", 0.25, 0.25, 0.1746], ["Se", "8l", 0.2296, 0.9236, 0]], "relaxed_in": "r²SCAN+rVV10", "before_relaxation": {"source": "a calculated one from the Alexandria database", "space_group": "Cccm", "cell": {"a": 6.336, "b": 10.709, "c": 10.745}, "sites": [["Ca", "4a", 0, 0, 0.25], ["Ga", "8l", 0.0019, 0.2649, 0], ["Se", "8k", 0.25, 0.25, 0.1744], ["Se", "8l", 0.2263, 0.9232, 0]]}}, "values": {"formation_energy_eV_per_atom": -1.162, "energy_above_hull_meV_per_atom": 10, "cohesive_energy_eV_per_atom": 3.89, "band_gap_eV": 2.09, "gap_is_direct": false, "least_direct_gap_eV": 2.25, "density_g_per_cm3": 4.72, "volume_Å3_per_atom": 24.91, "magnetic_order": "none", "dimensions_of_bonding": 3, "is_polar": false, "nearest_neighbours_Å": {"Ga–Se": 2.39, "Ca–Se": 3.12}, "neighbours": {"Ca": "8 Se (4 at 3.12 and 4 at 3.17 Å)", "Ga": "4 Se (1 at 2.39, 2 at 2.42 and 1 at 2.45 Å) [GaSe₄ tetrahedron, angles 98 to 120°]", "Se1": "2 Ga at 2.42 Å (80° apart) and 2 Ca at 3.17 Å", "Se2": "2 Ga at 2.39 and 2.45 Å (82° apart) and 2 Ca at 3.12 Å"}, "shortest_distances_of_other_pairs_Å": {"Ga–Ga": 3.12, "Ca–Ga": 3.84}, "lowest_mixture_of_other_formulas": [{"formula": "Ga2Se3", "space_group": "Cc", "share_of_atoms": 0.714, "formation_energy_eV_per_atom": -0.694, "structure_is_from": "the Materials Project"}, {"formula": "CaSe", "space_group": "Fm-3m", "share_of_atoms": 0.286, "formation_energy_eV_per_atom": -2.337, "structure_is_from": "the Materials Project"}], "energy_above_that_mixture_meV_per_atom": 1}, "measured": ["Measured on CaGa2Se4 (BaIn2Se4 type, Fddd): density 4.68 g/cm³ (directly measured density).", "Measured on CaGa2Se4 (Fddd): volume 25.00 Å³/atom (diffraction)."], "notes_on_the_results": {"notes": ["Through its 8 Se, Ca shares edges with 2 Ca and 4 Ga, and corners with 4 Ca and 8 Ga. Through its 4 Se, Ga shares edges with 2 Ca and 2 Ga, and corners with 4 Ca.", "The crystal lies 10 meV per atom above another structure of this formula, a measured one (COD 1537523) in space group Fddd. That structure has a formation energy of −1.172 eV per atom and 25.0 Å³ per atom, and is listed with 56 atoms in its primitive cell. On its own mesh of k-points, that structure's gap is 2.4 eV in r²SCAN+rVV10.", "The relaxed crystal is itself among the listed phases, one built by analogy with a form of SrGa₂Se₄.", "No moments survive from a start with parallel spins.", "The band gap is indirect, from the zone-boundary point k = (0, 0, 0.5) to the zone-boundary point k = (0, 1, 0). The least direct gap lies at the zone-boundary point k = (0, 1, 0). Here k is in the reciprocal axes of the conventional cell."], "on_the_method": {"known_error": "On compounds with a large volume per atom in our tests, it missed measured formation enthalpies by 0.06 eV per atom and volumes by 1.7% on average. Its competing phases and elements may have used any of our builds. Put on one zero, their energies agreed within 0.13 meV per atom in nine of ten, but about one magnetic run in fifty ended in another state."}}, "run_times": {"relaxation_and_ground_state": ["The learned potential PET-MAD, first guess at the structure, which DFT may not use (14 atoms): 15 s on 4 vCPUs (AMD EPYC).", "r²SCAN+rVV10 single point, 2 runs (14 atoms): 19 s (32 k-points, spin-polarised) and 23 s (108 k-points) on 4 vCPUs (AMD EPYC).", "r²SCAN+rVV10 relaxation (14 atoms, 32 k-points, 5 steps): 9 s on 16 vCPUs (AMD EPYC).", "r²SCAN+rVV10 single point with band energies (14 atoms, 32 k-points, bands at 55 k-points): 11 s on 16 vCPUs (AMD EPYC).", "r²SCAN+rVV10 single point with band energies (14 atoms, 32 k-points, bands at 22 k-points): 24 s on 4 vCPUs (AMD EPYC).", "Together these used 11 vCPU-minutes."]}}